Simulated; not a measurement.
{"formula": "Ta2O5", "space_group": "C2/m", "property": "second-order optical susceptibility", "method": {"name": "the symmetry of the structure as r²SCAN+rVV10 relaxed it, within 0.03 Å", "program": "dft", "known_error": "It is exact for that structure, but the relaxation can lose a weak distortion, and can't find one that the starting structure's symmetry forbids."}, "notes": ["The values leave out spin–orbit coupling.", "The remaining notes are on the crystal's structure and ground state.", "The gap in r²SCAN+rVV10 is typically 20 to 30% too narrow, by our tests."], "caution": "The crystal's structure or ground state is in some doubt; see the notes after the results.", "structure": {"cell": {"a": 38.951, "b": 3.83, "c": 3.868, "beta": 90.11}, "sites": [["Ta", "4i", 0.0487, 0, 0.0242], ["Ta", "4i", 0.2847, 0, 0.0279], ["Ta", "4i", 0.382, 0, 0.0299], ["O", "2a", 0, 0, 0], ["O", "4i", 0.0499, 0, 0.5059], ["O", "4i", 0.1049, 0, 0.9948], ["O", "4i", 0.2284, 0, 0.9971], ["O", "4i", 0.2834, 0, 0.51], ["O", "4i", 0.3333, 0, 0.0074], ["O", "4i", 0.3832, 0, 0.5119], ["O", "4i", 0.4383, 0, 0.0009]], "relaxed_in": "r²SCAN+rVV10", "starting_structure": "a calculated one from the Materials Project"}, "values": {"powder_d_pm_per_V": 0.0, "largest_d_with_pump_and_harmonic_polarised_alike_pm_per_V": 0.0}, "ground_state": {"method": "r²SCAN+rVV10", "program": "dft", "energy_above_hull_meV_per_atom": 34, "magnetic_order": "none"}, "notes_on_the_results": {"notes": ["It is zero, since the crystal has an inversion centre.", "The remaining notes are on the crystal's structure and ground state.", "The crystal's relaxation began in space group C2 with 21 atoms in the primitive cell, and ended within 0.03 Å of the higher symmetry of space group C2/m.", "The crystal's strongest bonds, judged by their lengths, formed layers before its relaxation, and now form a three-dimensional network.", "The crystal lies 34 meV per atom above another structure of this formula, one built by analogy with a form of Nb₂O₅, in space group C2/c."]}}